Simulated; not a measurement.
{"formula": "TaVW", "space_group": "Imma", "property": "electric field gradients and quadrupole couplings", "method": {"name": "r²SCAN", "program": "dft", "known_error": "In our tests on 74 crystals, 83 quadrupole couplings of various elements lay typically 10% from the measured ones, and within 25% four times in five, though small ones can be far off."}, "notes": ["The gradients are for atoms at rest. Vzz is the tensor's principal value of largest size. A coupling is the size of eQVzz/h, for the isotope's tabulated quadrupole moment Q (Stone, IAEA, INDC(NDS)-0833, 2021).", "Spin–orbit coupling is left out, which can move the gradients at and beside Ta and W. In our tests it moved some heavy elements' by next to nothing, and Bi's in Bi₂Se₃ by over half.", "We haven't compared a gradient at W with measurement, so the known error doesn't cover it."], "caution": "Some of these results are doubtful; see the notes after them.", "values": {"sites": {"Ta": {"Vzz_1e21_V_per_m2": -2.55, "asymmetry": 0.95, "isotope": "181Ta", "quadrupole_coupling_size_MHz": 195, "highest_NQR_line_MHz": 37.7}, "V": {"Vzz_1e21_V_per_m2": -2.37, "asymmetry": 0.32, "Vzz_axis": "at 46° to its shortest bond (to V)", "isotope": "51V", "quadrupole_coupling_size_MHz": 2.97, "highest_NQR_line_MHz": 0.63}, "W": {"Vzz_1e21_V_per_m2": 6.66, "asymmetry": 0.76}}}, "structure": {"cell": {"a": 5.106, "b": 5.2, "c": 7.267}, "sites": [["Ta", "4e", 0, 0.25, 0.6249], ["V", "4c", 0.25, 0.25, 0.25], ["W", "4a", 0, 0, 0]], "relaxed_in": "r²SCAN", "starting_structure": "a calculated one, made by putting other elements into a structure from the Materials Project or the Crystallography Open Database and relaxing it with the learned potential PET-OMat"}, "ground_state": {"method": "r²SCAN", "program": "dft", "energy_above_hull_meV_per_atom": 12, "magnetic_order": "none"}, "notes_on_the_results": {"notes": ["By Löwdin's projections, V's d orbitals hold 3.98 electrons, and dxy + dx²−y² − (dxz + dyz)/2 − dz² is −0.18, with z along the axis of Vzz. These counts move charge from anions to cations, so they compare only between sites with like neighbours, and to about 0.03 electron. A positive imbalance makes Vzz more positive, but uneven p orbitals, which aren't counted, often outweigh it.", "At Ta and W, a coarser mesh of k-points may change the gradient by up to a quarter, or by 0.04 × 10²¹ V/m² where it is small.", "Where the asymmetry is near 1, Vzz's sign and axis say little."]}, "run_times": {"this_property": ["r²SCAN single point with electric field gradients (6 atoms, 16×16×16 k-mesh): 14 s on 16 vCPUs (AMD EPYC).", "r²SCAN single point with electric field gradients (6 atoms, 2,000 k-points): 27 s on 4 vCPUs (AMD EPYC).", "r²SCAN single point (6 atoms, 10×10×10 k-mesh): 22 s on 4 vCPUs (AMD EPYC).", "Together these used 7.0 vCPU-minutes."]}}